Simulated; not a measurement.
{"formula": "Rb2NaLi2ReO6", "space_group": "C2/m", "property": "relaxed structure and formation energy", "method": {"name": "r²SCAN", "program": "dft", "known_error": "On oxides and halides in our tests, it missed measured formation enthalpies by 0.07 eV per atom and volumes by 1% on average. Its competing phases and elements may have used any of our builds. Put on one zero, their energies agreed within 0.13 meV per atom in nine of ten, but about one magnetic run in fifty ended in another state."}, "notes": ["A learned potential took the relaxation's first steps, and DFT finished it. No distortion of lower symmetry was looked for, except any that an order of spins or orbitals brings, so the crystal may be unstable against one.", "The values with spin–orbit coupling rest on a further run, with no atom moved. All the others leave it out.", "The hull is built from a list of measured and predicted phases of these elements, in the same method. Most of those were relaxed by a learned potential and then loosely by DFT, which in a few left the potential's cell as it was.", "In our tests the cohesive energies of 22 transition metals missed by 0.4 eV per atom on average, and a compound carries its elements' errors in proportion.", "A label such as O1 counts that element's sites, in the structure's order.", "Our list of phases has no other structure of this formula, so none was compared.", "The gap in r²SCAN is typically 20 to 30% too narrow, by our tests."], "values": {"formation_energy_eV_per_atom": -1.918, "energy_above_hull_meV_per_atom": 64, "cohesive_energy_eV_per_atom": 4.44, "band_gap_eV": 2.69, "gap_is_direct": false, "least_direct_gap_eV": 2.83, "density_g_per_cm3": 4.58, "volume_Å3_per_atom": 14.82, "magnetic_order": "none", "formation_energy_with_spin_orbit_eV_per_atom": -1.912, "band_gap_with_spin_orbit_eV": 2.59, "least_direct_gap_with_spin_orbit_eV": 2.7, "dimensions_of_bonding": 3, "is_polar": false, "nearest_neighbours_Å": {"Re–O": 1.89, "Li–O": 1.94, "Na–O": 2.38, "Rb–O": 2.76}, "neighbours": {"Rb": "6 O (2 at 2.76, 2 at 2.85 and 2 at 2.90 Å)", "Na": "6 O (4 at 2.38 and 2 at 2.61 Å)", "Li": "4 O (2 at 1.94 and 2 at 1.96 Å) [LiO₄, with angles of 85, 102, 108 and 169°]", "Re": "6 O at 1.89 Å [ReO₆ octahedron]", "O1": "1 Re at 1.89 Å, 2 Li at 1.96 Å, 1 Na at 2.61 Å and 2 Rb at 2.85 Å", "O2": "1 Re at 1.89 Å, 1 Li at 1.94 Å, 1 Na at 2.38 Å and 2 Rb at 2.76 and 2.90 Å"}, "shortest_distances_of_other_pairs_Å": {"Li–Li": 2.31, "Li–Re": 2.78, "Na–Li": 3.22, "Na–Re": 3.25, "Rb–Na": 3.39, "Rb–Rb": 3.43, "Rb–Li": 3.43, "Rb–Re": 3.76}, "lowest_mixture_of_other_formulas": [{"formula": "Rb3ReO5", "space_group": "P3_121", "share_of_atoms": 0.5, "formation_energy_eV_per_atom": -1.967, "structure_is_by_analogy": true}, {"formula": "Na5ReO6", "space_group": "C2/m", "share_of_atoms": 0.2, "formation_energy_eV_per_atom": -1.912, "structure_is_from": "the Materials Project"}, {"formula": "Li2O", "space_group": "Fm-3m", "share_of_atoms": 0.167, "formation_energy_eV_per_atom": -1.982, "structure_is_from": "the Materials Project"}, {"formula": "Li5ReO6", "space_group": "C2/m", "share_of_atoms": 0.133, "formation_energy_eV_per_atom": -2.145, "structure_is_from": "the Materials Project"}], "energy_above_that_mixture_meV_per_atom": 64}, "structure": {"cell": {"a": 6.006, "b": 12.346, "c": 5.06, "beta": 108.6}, "sites": [["Rb", "4g", 0, 0.1827, 0], ["Na", "2c", 0, 0, 0.5], ["Li", "4h", 0, 0.4064, 0.5], ["Re", "2b", 0, 0.5, 0], ["O", "4i", 0.2926, 0, 0.2125], ["O", "8j", 0.1759, 0.3917, 0.2411]], "relaxed_in": "r²SCAN", "before_relaxation": {"source": "a calculated one from the Open Quantum Materials Database", "space_group": "C2/m", "cell": {"a": 6.048, "b": 12.018, "c": 5.071, "beta": 109.03}, "sites": [["Rb", "4g", 0, 0.1822, 0], ["Na", "2c", 0, 0, 0.5], ["Li", "4h", 0, 0.4014, 0.5], ["Re", "2b", 0, 0.5, 0], ["O", "4i", 0.2916, 0, 0.2129], ["O", "8j", 0.1788, 0.3874, 0.2449]]}}, "notes_on_the_results": {"notes": ["Through its 6 O, Na shares edges with 4 Li and 2 Re, and corners with 2 Re. Through its 4 O, Li shares edges with 2 Na, 1 Li and 2 Re. Through its 6 O, Re shares edges with 2 Na and 4 Li, and corners with 2 Na. That count leaves out Rb.", "The formation energy is relative to bcc Rb, bcc Na, bcc Li, hcp Re and O₂ molecules.", "No moments survive from a start with parallel spins.", "The band gap is indirect, from the zone-boundary point k = (0, 1, 0.5) to the zone-boundary point k = (0, 1, 0). The least direct gap lies at the zone-boundary point k = (0.5, 0.5, −0.5). Here k is in the reciprocal axes of the conventional cell."]}, "run_times": {"relaxation_and_ground_state": ["The learned potential PET-MAD, first guess at the structure, which DFT may not use (12 atoms): 14 s on 4 vCPUs (AMD EPYC).", "r²SCAN single point, 3 runs (12 atoms): from 6 s (36 k-points) to 18 s (252 k-points) on 4 vCPUs (Intel Xeon), summing to 37 s.", "r²SCAN relaxation (12 atoms, 60 k-points, 5 steps): 14 s on 4 vCPUs (Intel Xeon).", "r²SCAN single point with band energies (12 atoms, 60 k-points, bands at 128 k-points): 13 s on 16 vCPUs (Intel Xeon).", "r²SCAN single point with band energies (12 atoms, 60 k-points, bands at 56 k-points): 13 s on 4 vCPUs (Intel Xeon).", "r²SCAN+SOC single point with band energies (12 atoms, 36 k-points, bands at 10 k-points): 8 s on 16 vCPUs (Intel Xeon).", "Together these used 11 vCPU-minutes."]}}